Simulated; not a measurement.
{"step": "HCOOH* → COOH* + H*", "covered_by": "C2H5*, 8 in the cell, or 5.9 a nm²", "face": "Ru(10-15)", "about": "Part of a network of reactions for the thermal atomic layer deposition of Ru on itself. The slab was cut from the crystal at rev-vdW-DF2's lattice (a = 2.711, c = 4.276 Å), and is 7.2 Å thick, with its lowest 50% of atoms held. It has narrow (0001) terraces, between steps of both close-packed sorts. In rev-vdW-DF2's tests of this slab with Cl, CO and an adatom, a finer k-mesh than the energies' moved an energy of adsorption by up to 0.01 eV (0.6%), a wider cell (where the site was the same) by 0.01 eV (0.6%), and more held layers by 0.13 eV (7.0%), where the percentages are of those energies' mean size.", "method": "Plane-wave PAW DFT in our DFT code. rev-vdW-DF2 made the structures and vibrations, from starts that learned potentials proposed, and r²SCAN+rVV10, optB88-vdW and RPBE are single points on those structures. optB88-vdW is close kin to rev-vdW-DF2, so their agreement shows little. RPBE has no dispersion, so it binds large fragments too weakly, to the slab and to each other. A star marks what is adsorbed. Energies are electronic, with no zero-point energy unless they say so. PET-MAD ran with D3 dispersion. The slab is Ru80, with its lowest 40 atoms held, in a cell of 1.35 nm² by 25 Å, with a dipole correction. Its k-mesh is 2×2 shifted for structures and 3×3 for energies, which are extrapolated from a Gaussian smearing of 0.2 eV. Each energy had a search for lower electronic states. rev-vdW-DF2's also tested for a magnet, and the other methods have spin only where it found one. In a bond or a structure the slab's atoms are marked (s) and the layer's (l), and z is from the slab's highest atom under the layer alone. Atoms count as bonded within 1.22 times the sum of their covalent radii plus 0.1 Å, and hollows of different stacking aren't told apart. Wavenumbers are with the slab held still, so by the reduced mass the stretch of a bond to one of its atoms is too low, by up to about half where that atom is much the lighter. The layer is held still too, so the stretch of a heavy atom's bond to one of its light atoms can be several times too low. The layer's copies are spectators, and whatever the equation names is added to them. Every structure has that same count, which stay whole on the slab but are arranged anew, and its energy is taken against the layer alone, as its own search arranged it, which needn't be the lowest way. What is added can squeeze the spectators into the rest of a small cell, which can cost more than on a wide face at this coverage. Only a metal atom that is added, bare or in a complex, may bond to spectators, and not if one of its ligands is their like. Any other bond to one counts as another species, and so as another step. Whether such a layer would form, or last at a process's temperature, isn't tested here. Each reactant and product is at its lowest found, in a cell of its own with the whole layer.", "the_layer_alone_in_rev-vdW-DF2": {"copies_by_their_bonds": {"C to 2 Ru; H to 1 Ru": 3, "C to 1 Ru": 2, "C to 3 Ru; H to 1 Ru (×2)": 1, "C to 2 Ru": 1, "C to 3 Ru": 1}}, "search": "The learned potential PET-MAD began 18 scans and 40 guesses with the bonds half made, tried tops in 64 further arrangements of the spectators, and refined the lowest. A further search put DFT's top on the clean face among the spectators. DFT tried only the lowest few paths, and a lower one may exist. Moves between sites, of the spectators too, are taken to be faster than the step.", "known_errors": ["Against 15 barriers of small molecules on Ru, Rh, Ir and NiAl, derived from measurements (three are those of functionals that match molecular beams, one of them RPBE), the mean absolute error was 0.41 eV (46% of the mean size) in rev-vdW-DF2, 0.50 (55%) in r²SCAN+rVV10, 0.35 (39%) in optB88-vdW and 0.16 (18%) in RPBE. On average rev-vdW-DF2 put the 7 from the gas 0.56 eV (77%) too low, the 5 splittings on the surface 0.29 eV (31%) too low and the 3 recombinations 0.28 eV (22%) too high. In rev-vdW-DF2, 29 differences between them of over 0.2 eV (0.87 on average) were 58% off, and 86% had the right sign. So rev-vdW-DF2 missed our pass mark (0.2 eV and 25%, with differences under 50% off and 85% right in sign). RPBE met it. Trends between faces are barely tested. No measured case had a halogen, a precursor or a large ligand, or was on Mo or a silicide.", "That check is of clean faces. Among spectators only two values were checked, water's binding among O on Ru and CO's barrier to burning among O on Rh (with 0.44 of a layer, against the measured 0.5), and the mean absolute error was 0.18 eV (20% of the mean size) in rev-vdW-DF2, 0.33 (37%) in r²SCAN+rVV10, 0.18 (21%) in optB88-vdW and 0.27 (30%) in RPBE. These are too few for a pass.", "A lower arrangement may exist. A fragment that is no step's reactant has seldom had such a start.", "Of 161 random states and tops on covered faces, a search twice as long from another seed found one lower by over 0.1 eV for 29 (18%), by 1.12 eV at most, and only a higher one for 25. It found one for 1 of the 2 that had none.", "In 14 random cases with no spin in the narrower cells, VASP's r²SCAN+rVV10 gave the saddles' heights over their two ends within 0.008 eV of this program's on average (1.0% of their mean size), and 0.04 eV at worst."], "outcome": "The top is a saddle that was converged on DFT's forces, with a negative curvature along its mode. DFT relaxations from its two sides gave the structures before and after it. Those could stop at 0.05 eV/Å, so either may be a shelf and no true minimum.", "top_above_the_reactants_eV": {"covered": {"rev-vdW-DF2": 0.7, "r²SCAN+rVV10": 0.61, "optB88-vdW": 0.79, "RPBE": 0.96, "range": "0.35 eV, 46% of their mean size (0.18 eV without RPBE)"}, "clean": {"rev-vdW-DF2": 0.19, "r²SCAN+rVV10": 0.24, "optB88-vdW": 0.19, "RPBE": 0.16}}, "top_above_the_free_molecule_eV": {"covered": {"rev-vdW-DF2": 0.22, "r²SCAN+rVV10": -0.07, "optB88-vdW": 0.31, "RPBE": 1.84, "range": "1.91 eV, 313% of their mean size (0.38 eV without RPBE)", "signs": "differ"}, "clean": {"rev-vdW-DF2": -1.11, "r²SCAN+rVV10": -1.36, "optB88-vdW": -1.1, "RPBE": -0.37}}, "top_above_the_products_eV": {"covered": {"rev-vdW-DF2": 1.41, "r²SCAN+rVV10": 1.44, "optB88-vdW": 1.46, "RPBE": 1.62, "range": "0.21 eV, 14% of their mean size (0.05 eV without RPBE)"}, "clean": {"rev-vdW-DF2": 0.73, "r²SCAN+rVV10": 0.79, "optB88-vdW": 0.72, "RPBE": 0.81}}, "reaction_energy_eV": {"covered": {"rev-vdW-DF2": -0.71, "r²SCAN+rVV10": -0.83, "optB88-vdW": -0.67, "RPBE": -0.66, "range": "0.17 eV, 24% of their mean size (0.16 eV without RPBE)", "signs": "agree"}, "clean": {"rev-vdW-DF2": -0.53, "r²SCAN+rVV10": -0.54, "optB88-vdW": -0.53, "RPBE": -0.65}}, "rise_of_the_top_from_the_clean_face_eV": {"rev-vdW-DF2": 1.34, "r²SCAN+rVV10": 1.28, "optB88-vdW": 1.41, "RPBE": 2.2, "range": "0.92 eV, 59% of their mean size (0.13 eV without RPBE)", "signs": "agree"}, "rates": {"about": "By transition-state theory, at kT/h over the highest in free energy of the top and the two sides, with no tunnelling, diffusion or count of equivalent paths. Where two fragments meet, a constant is per site, and is to be multiplied by both coverages. The adsorbate's atoms vibrate harmonically on a rigid slab, with imaginary modes and those under 50 cm⁻¹ raised to that, which understates the entropy of what is loosely bound. They leave out the layer's own vibrations and the entropy of its arrangements.", "°C": [200, 300, 400], "forward": {"rev-vdW-DF2_zero_point_change_to_the_top_eV": -0.1, "rev-vdW-DF2_prefactor_over_the_top_at_300_°C_per_s": "2.1e+12", "log10_rate_constant_per_s": {"rev-vdW-DF2": [5.9, 7.0, 7.9], "r²SCAN+rVV10": [6.8, 7.8, 8.5], "optB88-vdW": [5.0, 6.3, 7.2], "RPBE": [3.1, 4.7, 5.9], "range": [3.7, 3.1, 2.6], "range_without_RPBE": [1.8, 1.5, 1.3]}}, "backward": {"rev-vdW-DF2_zero_point_change_to_the_top_eV": 0.0, "rev-vdW-DF2_prefactor_over_the_top_at_300_°C_per_s": "8.3e+12", "log10_rate_constant_per_s": {"rev-vdW-DF2": [-2.1, 0.5, 2.4], "r²SCAN+rVV10": [-2.4, 0.3, 2.2], "optB88-vdW": [-2.6, 0.2, 2.1], "RPBE": [-4.4, -1.3, 0.8], "range": [2.3, 1.8, 1.6], "range_without_RPBE": [0.5, 0.3, 0.3]}}, "from_the_gas": {"about": "Of an ideal gas that is trapped at every collision, and then either leaves or takes this step, on 15 sites a nm². It assumes a free way to where the path begins, which may be a ready hole in the layer, so the real chance may be orders of magnitude lower.", "collisions_per_site_and_s_at_10_Pa": [12000.0, 11000.0, 10000.0], "log10_chance_per_collision_if_the_way_in_is_free": {"rev-vdW-DF2": [-6.3, -5.9, -5.6], "r²SCAN+rVV10": [-3.1, -3.3, -3.4], "optB88-vdW": [-7.2, -6.7, -6.3], "RPBE": [-23.5, -20.1, -17.7], "range": [20.4, 16.8, 14.3], "range_without_RPBE": [4.1, 3.4, 2.9]}}}, "in_rev-vdW-DF2": {"apart": {"HCOOH*": "O to 1 Ru", "H*": "H to 2 Ru", "COOH*": "O to 2 Ru; C to 2 Ru"}, "along_the_path": {"before": {"eV_against_the_top_on_the_structures_mesh": -0.4, "parting_C2–H3_Å": 1.1, "bonded": "O to 1 Ru; C to 2 Ru"}, "top": {"eV_against_the_top_on_the_structures_mesh": 0.0, "parting_C2–H3_Å": 1.34, "bonded": "O to 1 Ru; C to 2 Ru; H to 1 Ru"}, "after": {"eV_against_the_top_on_the_structures_mesh": -1.01, "parting_C2–H3_Å": 3.02, "bonded": "O to 1 Ru; C to 2 Ru; H to 3 Ru"}}, "at_the_top": {"bonds_to_the_slab_Å": {"O1–Ru(s)": [2.09], "C2–Ru(s)": [2.18, 2.19], "H3–Ru(s)": [1.7]}, "own_bonds_Å": {"O1–C2": 1.29, "C2–H3": 1.34, "C2–O4": 1.37, "O4–H5": 0.98}, "bader_charge_e": -0.52, "bader_charges_e": {"O1": -1.05, "C2": 1.04, "H3": -0.0, "O4": -1.06, "H5": 0.55}, "work_function_eV": {"the_layer_alone": 3.86, "with_it": 3.94}, "wavenumbers_cm-1": "336i 68 156 245 302 320 448 558 689 989 1111 1194 1346 1770 3539", "to_the_nearest_spectators_Å": ["H5–H(l) 1.96", "O1–H(l) 2.25", "H3–C(l) 2.28"], "structure_Å": "O1 0.00 0.00 1.76; C2 -0.51 -1.15 1.45; H3 0.56 -1.94 1.36; O4 -1.54 -1.55 2.27; H5 -2.02 -2.25 1.78; Ru(s) -0.40 0.16 -0.29; Ru(s) -0.01 -2.63 -0.08; H(l) -3.34 -3.68 2.01; H(l) 1.07 1.85 2.45; C(l) -0.03 -4.12 1.64"}}, "notes": ["On the clean face, the saddle's mode hardly changes the reacting C–H distance, so it's mainly another motion, such as a turn, a slide or an approach to the slab.", "In RPBE the reactant lies above the free molecule at this structure, so barriers and rates from that state mean little there."], "doubts": ["The barrier to getting through the layer from the gas has no estimate here, and may be what limits this step.", "Some of these results are doubtful; see the notes after them."], "notes_on_the_results": {"doubts": ["In rev-vdW-DF2 1 of 5 starts of HCOOH* on the clean face didn't stay as they were. The lowest of those became COOH* + H*, 0.36 eV below the given state, which may be short-lived."]}, "run_times": ["a search for a fragment's layers with the learned potential PET-MAD (178 atoms): 8,970 s on 16 vCPUs (AMD EPYC).", "anneals by molecular dynamics, and relaxations with a learned potential, and not DFT (136 atoms): 132 s on one shared H100.", "relaxations with a learned potential, and not DFT (136 atoms): 3 s on one shared H100.", "rev-vdW-DF2 relaxation of a slab in our DFT code, 5 runs (136 atoms): 249 to 361 s each on 16 vCPUs (AMD EPYC).", "rev-vdW-DF2 single point on a slab in our DFT code, with a search for lower electronic states, 3 runs (136 to 141 atoms): 41 to 777 s each on 16 vCPUs (AMD EPYC, Intel Xeon).", "a search for a fragment's poses with the learned potential PET-MAD (85 atoms): 499 s on 16 vCPUs (AMD EPYC).", "a search for a step's saddles with the learned potential PET-MAD, 3 runs (85 to 141 atoms): 1,328 to 4,365 s each on 16 vCPUs (Intel Xeon).", "a search for a fragment's poses among spectators with the learned potential PET-MAD (141 atoms): 878 s on 16 vCPUs (AMD EPYC).", "rev-vdW-DF2 search for a saddle and its ends in our DFT code, with the learned potential PET-MAD choosing the steps, 2 runs (141 atoms): 1,270 to 2,467 s each on 16 vCPUs (AMD EPYC).", "r²SCAN+rVV10 single point on a slab in our DFT code, with a search for lower electronic states, 2 runs (136 to 141 atoms): 219 to 506 s each on 16 vCPUs (AMD EPYC, Intel Xeon).", "optB88-vdW single point on a slab in our DFT code, with a search for lower electronic states, 2 runs (136 to 141 atoms): 66 to 69 s each on 16 vCPUs (AMD EPYC).", "RPBE single point on a slab in our DFT code, with a search for lower electronic states, 2 runs (136 to 141 atoms): 59 to 96 s each on 16 vCPUs (AMD EPYC).", "rev-vdW-DF2 force constants of an adsorbate by finite differences in our DFT code (141 atoms): 2,112 s on 16 vCPUs (Intel Xeon)."]}